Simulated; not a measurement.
{"formula": "AgMnHF6", "space_group": "P1", "property": "magnetic ordering temperature, exchange couplings and magnons", "method": {"name": "r²SCAN+U (U = 1.7 eV on Mn) fit to collinear orders' energies, with a classical Monte Carlo", "program": "The DFT code and UppASD 6.0.2", "known_error": "On oxides and fluorides with a U it was mostly too low, and came within a quarter of the measured ordering temperature for 7 of 9 in our first test but only 1 of 11 in a second, where it gave 0.1 to 2 times the measured one, and it was far too high for a ferromagnetic iodide."}, "notes": ["These values belong to the calculated collinear order, which may well not be the real one, and another order would have others.", "The couplings are from the energies of collinear orders, with the relaxed crystal held. 27 runs were made, in cells of up to 18 atoms. The k-meshes have 90 to 180 points.", "The Curie–Weiss temperature is much rougher than an ordering temperature, and can have the wrong sign where couplings compete.", "A coupling's neighbours are the number of such pairs that an atom of its first site has, on average.", "With a U the couplings and magnons may still be too strong. Classical spins order too low, which can hide that in the temperature.", "The remaining notes are on the crystal's structure and ground state.", "r²SCAN+U can choose the wrong magnetic order, or give one to a crystal that really has none."], "caution": "Some of these results are doubtful; see the notes after them.", "values": {"curie_temperature_K": null, "mean_field_temperature_K": null, "curie_weiss_temperature_K": -295, "model_keeps_the_order": null, "magnon_bandwidth_meV": null, "mean_spins_with_what_they_induce_μB": {"Ag": 0.9, "Mn": 3.9}, "chief_couplings": [{"pair": "Ag–Mn", "distance_Å": 3.53, "neighbours": 1, "spins": "opposed", "J_meV": -22.8}, {"pair": "Ag–Mn", "distance_Å": 3.67, "neighbours": 1, "spins": "opposed", "J_meV": -23.2}, {"pair": "Ag–Mn", "distance_Å": 3.74, "neighbours": 1, "spins": "opposed", "J_meV": -11.7}, {"pair": "Ag–Mn", "distance_Å": 3.97, "neighbours": 1, "spins": "opposed", "J_meV": -61.7}, {"pair": "Ag–Ag", "distance_Å": 4.96, "neighbours": 2, "spins": "parallel", "J_meV": -10.5}, {"pair": "Mn–Mn", "distance_Å": 5.35, "neighbours": 2, "spins": "parallel", "J_meV": -11.8}]}, "structure": {"cell": {"a": 4.957, "b": 5.051, "c": 5.051, "alpha": 100.43, "beta": 115.34, "gamma": 89.71}, "sites": [["Ag", "1a", 0, 0, 0], ["Mn", "1a", 0.3502, 0.4798, 0.6742], ["H", "1a", 0.8506, 0.5184, 0.2063], ["F", "1a", 0.0704, 0.237, 0.6442], ["F", "1a", 0.3141, 0.7109, 0.9857], ["F", "1a", 0.3661, 0.2639, 0.3412], ["F", "1a", 0.6239, 0.7318, 0.6808], ["F", "1a", 0.6934, 0.3088, 0.9762], ["F", "1a", 0.9898, 0.67, 0.3609]], "relaxed_in": "r²SCAN+U (U = 1.7 eV on Mn)", "starting_structure": "a calculated one from the Alexandria database"}, "ground_state": {"method": "r²SCAN+U", "program": "dft", "energy_above_hull_meV_per_atom": 40, "magnetic_order": "ferrimagnetic"}, "notes_on_the_results": {"notes": ["They are fitted to E = −Σ J e·e over pairs of unit vectors, so a positive J favours parallel spins. There are 16 couplings, out to 6.1 Å, which take in those of longer bonds. Of the couplings, 10 are too small to tell from none, and taken as none. The fit misses the energies by 6.3 meV per spin, where those energies span 130 meV per spin. With only 7 of the couplings it misses by 8.0, so the others may be standing in for something else, and the results are rough. Divalent silver is like divalent copper, for which KCuF₃ came out over four times too warm, and it has hardly been tested here.", "All of one atom's couplings add up to: Ag +98.3, Mn +95.7 meV. In such a sum each counts as positive where it favours this order. In the model, parallel spins lie 119 meV per spin above this order, with the structure held.", "Cooled in UppASD, the model ends in a spiral or canted state, 0.71 meV per spin below this order. That gain is 1.4% of the cooled state's energy. In that state the Ag–Mn pairs at 3.74 Å that are opposed in this order have a mean cosine of −0.18, and the Ag–Ag pairs at 4.96 Å that are parallel in this order have a mean cosine of −0.31. The gain is under twice what the fit misses its own energies by, so it doesn't show which state is really lower.", "In a classical Monte Carlo (UppASD) the cooled state orders at 114 K, against 384 K in mean field. Since that state isn't the collinear order that was calculated, neither of its temperatures is given as a value. In a ferrimagnet the Curie–Weiss temperature describes only the susceptibility far above the transition, and says little about the transition itself.", "With the same couplings, quantum spins that all had one S would have mean-field and Curie–Weiss temperatures (S + 1)/S times as large as these classical ones. But the model's moments differ in size, and if the real spins do too, no such factor holds.", "The remaining notes are on the crystal's structure and ground state.", "The crystal has moments on Ag, which has no U, and in our tests on such compounds so narrow a gap in r²SCAN+U was typically a seventh of HSE06's."]}, "run_times": {"this_property": ["r²SCAN+U single point, 27 runs (spin-polarised): from 13 s (9 atoms, 180 k-points) to 49 s (18 atoms, 96 k-points) on 16 vCPUs, summing to 12 min.", "UppASD, classical Heisenberg Monte Carlo temperature scan with the model's ground state (2 spins and 6 couplings per cell, supercells of some thousands of spins): 22 s on 16 vCPUs (AMD EPYC).", "Together these used 3.3 vCPU-hours."]}}